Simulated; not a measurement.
{"formula": "TiCuGeAs", "space_group": "P4/nmm", "property": "optical response and colour of a metal", "method": {"name": "r²SCAN", "program": "dft", "known_error": "In our tests on 21 metals, its reflectance near 633 nm missed the measured one by 4 percentage points in the median, but by 19 to 28 in copper, TiN and AuAl₂, and in an earlier test by 38 in VN."}, "notes": ["The spectrum is that of independent particles, without local fields or spin–orbit coupling. The free electrons' damping isn't calculated, but taken as 0.1 eV. The transitions between bands are smeared by 0.1 eV, and their lifetimes, which would smooth peaks and dips, are left out.", "A reflectance is a flat surface's at normal incidence, and the colour is that of its mirror reflection in daylight. They and ε are means over polarisations. The film is free-standing and has that mean ε, and the sunlight is AM1.5G. The sphere is far smaller than the wavelength, and a value for a range is a mean over photon energy.", "r²SCAN puts the filled d bands of Cu too high, so any transitions from them begin too low, in a true metal by some tenths of an eV.", "The lowest plasmon is taken as the first energy at which ε₁ rises through zero with an ε₂ under 2, or under 5 if that zero is sharp. The strongest peak of energy loss can lie far higher. Over 8 eV ε₁ often grazes zero, so the plasmon can be many eV wide, and another zero could have counted. Its energy hasn't been tested against measurement."], "values": {"unscreened_plasma_energy_of_free_electrons_eV": 2.86, "least_unscreened_plasma_energy_over_polarisations_eV": 1.8, "polarisation_of_plasmon_and_onset": "across c", "lowest_plasmon_eV": 18.69, "interband_onset_eV": null, "reflectance_percent": {"450 nm": 51, "550 nm": 50, "633 nm": 49, "650 nm": 50}, "permittivity_at_633_nm": {"ε1": 6.7, "ε2": 20}, "interband_ε2": {"0.5 eV": 53, "0.75 eV": 33, "1 eV": 31, "1.25 eV": 30, "1.5 eV": 29, "2 eV": 20, "3 eV": 19, "5 eV": 10}, "colour_CIELAB": {"L*": 76, "a*": 0, "b*": -1, "C*": 1}, "sunlight_absorbed_by_an_opaque_piece_percent": 45, "daylight_through_a_10_nm_film_percent": 21, "width_of_hyperbolic_range_eV": 0.0, "absorption_of_a_small_sphere_in_water_um2_per_um3": {"400 to 700 nm": 11, "700 to 1350 nm": 4.3}, "mean_interband_ε2_from_800_to_2500_nm": 34}, "structure": {"origin_choice": 2, "cell": {"a": 3.605, "c": 9.329}, "sites": [["Ti", "2c", 0.25, 0.25, 0.2786], ["Cu", "2a", 0.75, 0.25, 0], ["Ge", "2b", 0.75, 0.25, 0.5], ["As", "2c", 0.25, 0.25, 0.815]], "relaxed_in": "r²SCAN", "starting_structure": "a calculated one from the Materials Project"}, "ground_state": {"method": "r²SCAN", "program": "dft", "energy_above_hull_meV_per_atom": 72, "magnetic_order": "none"}, "notes_on_the_results": {"notes": ["The free electrons' plasma energy is 2.86 eV (3.3 across c and 1.8 along c). The plasmon is given for light polarised across c, where the crystal conducts best. That polarisation's ε₁ first rises through zero at 0.39 eV, but with an ε₂ of 82 that is too damped to count as a plasmon. The lowest zero that is sharp, or has little loss, is the plasmon at 18.69 eV.", "Up to 8 eV, the mean ε₂ of the transitions between bands has a local peak of 53 at 0.5 eV. For light polarised across c, the ε₂ of the transitions between bands is already over 1 at 0.3 eV, the lowest energy that is looked at, so no onset is given. A clear window, in which it stays under 1 just above the plasmon, is looked for only where the plasmon lies under 5 eV.", "At 633 nm, depending on the polarisation, it reflects 46% across c and 54% along c, a contrast of 8 points.", "The absorption of a small sphere of it in water has no strong, clear peak between 0.5 and 5 eV, but rises to 53 μm² per μm³ by 5 eV. The sphere's plasmon needs ε₁ near −3.5 and a small ε₂.", "From 0.51 eV to 0.78 eV, ε₁ is negative for one polarisation and positive for another, and that is the widest of several such stretches. But to count as hyperbolic it has to be larger in size than ε₂ in both, and no such range is 0.05 eV wide. Within that stretch it comes nearest at 0.64 eV, where ε is −9.6 + 56i across c and 32 + 23i along c."]}, "run_times": {"this_property": ["r²SCAN single point with independent-particle optics (8 atoms, 486 k-points, 109 bands, k·p interpolation between the k-points): 45 s on 4 vCPUs (AMD EPYC)."]}}